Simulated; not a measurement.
{"formula": "AgFeO3", "space_group": "R-3", "property": "relaxed structure and formation energy", "method": {"name": "r²SCAN+U (U = 2.5 eV on Fe)", "program": "dft", "known_error": "On oxides and halides with a U in our tests, it missed measured formation enthalpies by 0.03 eV per atom and volumes by 1% on average. Its competing phases and elements may have used any of our builds. Put on one zero, their energies agreed within 0.13 meV per atom in nine of ten, but about one magnetic run in fifty ended in another state."}, "notes": ["A learned potential took the relaxation's first steps, and DFT finished it. No distortion of lower symmetry was looked for, except any that an order of spins or orbitals brings, so the crystal may be unstable against one.", "The hull is built from a list of measured and predicted phases of these elements, in the same method. Most of those were relaxed by a learned potential and then loosely by DFT, which in a few left the potential's cell as it was.", "The energies of the metals with a U, and of O₂, F₂ and Cl₂, each have a shift that is fitted to measured formation enthalpies.", "The formation energy is relative to fcc Ag, Fe's fitted energy and O₂'s fitted energy.", "Our list of phases has no other structure of this formula, so none was compared.", "r²SCAN+U can choose the wrong magnetic order, or give one to a crystal that really has none."], "caution": "Some of these results are doubtful; see the notes after them.", "structure": {"cell": {"a": 5.177, "c": 14.594}, "sites": [["Ag", "6c", 0, 0, 0.1477], ["Fe", "6c", 0, 0, 0.3473], ["O", "18f", 0.0161, 0.3772, 0.9245]], "relaxed_in": "r²SCAN+U (U = 2.5 eV on Fe)", "before_relaxation": {"source": "a calculated one from the Open Quantum Materials Database", "space_group": "R-3", "cell": {"a": 5.155, "c": 14.552}, "sites": [["Ag", "6c", 0, 0, 0.1454], ["Fe", "6c", 0, 0, 0.3451], ["O", "18f", 0.0125, 0.379, 0.9259]]}}, "values": {"formation_energy_eV_per_atom": -0.812, "energy_above_hull_meV_per_atom": 131, "band_gap_eV": 0.0, "states_at_fermi_level_per_eV_per_atom": 0.14, "unenhanced_sommerfeld_coefficient_mJ_per_K2_per_mol_of_atoms": 0.34, "density_g_per_cm3": 6.23, "volume_Å3_per_atom": 11.29, "magnetic_order": "ferrimagnetic", "kind_of_order_is_decided_in_this_method": true, "net_moment_μB_per_formula_unit": 3.0, "dimensions_of_bonding": 3, "is_polar": false, "nearest_neighbours_Å": {"Fe–O": 1.93, "Ag–O": 2.18}, "neighbours": {"Ag": "6 O (3 at 2.18 and 3 at 2.25 Å) [AgO₆ octahedron, angles 75 to 99°]", "Fe": "6 O (3 at 1.93 and 3 at 2.05 Å) [FeO₆ octahedron, angles 81 to 100°]", "O": "2 Fe at 1.93 and 2.05 Å and 2 Ag at 2.18 and 2.25 Å"}, "shortest_distances_of_other_pairs_Å": {"Ag–Fe": 2.91, "Fe–Fe": 3.02, "Ag–Ag": 3.04}, "lowest_mixture_of_other_formulas": [{"formula": "Fe2O3", "space_group": "R-3c", "share_of_atoms": 0.5, "formation_energy_eV_per_atom": -1.703, "structure_is_from": "the Materials Project"}, {"formula": "AgO", "space_group": "P2_1/c", "share_of_atoms": 0.4, "formation_energy_eV_per_atom": -0.23, "structure_is_from": "the Materials Project"}, {"formula": "O2", "share_of_atoms": 0.1}], "energy_above_that_mixture_meV_per_atom": 131}, "notes_on_the_results": {"notes": ["The states at the Fermi level are averaged over about 0.1 eV. Its bands overlap so little that this average may be what gives it most of them, so they and the Sommerfeld coefficient are only rough.", "Through its 6 O, Ag shares a face with 1 Fe, edges with 3 Ag, and corners with 9 Fe. Through its 6 O, Fe shares a face with 1 Ag, edges with 3 Fe, and corners with 9 Ag.", "The gap depends on the magnetic order: on the k-points of the final runs in r²SCAN+U, an order with opposed spins at +14.1 meV per Ag or Fe atom has a gap of about 0.4 eV, where the given order has none.", "Occupations of the d shells' natural orbitals, out of 1 for each spin, with U = 2.5 eV on Fe: Fe, majority 0.99 × 3, 0.94 × 2 and minority 0.29 × 2, 0.12 × 2, 0.11.", "The electrons with a U may settle in several states, and this is the lowest that a search found in this cell.", "It has no gap, as the valence and conduction bands overlap, by at least 0.17 eV.", "The crystal comes out as a metal with its U, which suits insulators: a U favours moments, and an order of charges or orbitals that would open a gap can be missed."]}, "run_times": {"relaxation_and_ground_state": ["The learned potential PET-OMat, first guess at the structure, which DFT may not use (10 atoms): 11 s on 4 vCPUs (AMD EPYC).", "r²SCAN+U single point, 2 runs (10 atoms, spin-polarised): 18 s (98 k-points) and 48 s (245 k-points, light settings) on 4 vCPUs (AMD EPYC).", "r²SCAN+U single point, 2 runs (20 atoms, spin-polarised, light settings): 18 s (196 k-points) and 33 s (160 k-points) on 16 vCPUs (AMD EPYC).", "r²SCAN+U search for the lowest filling of the orbitals, 2 runs (10 atoms, 25 k-points, spin-polarised, light settings): 5 to 7 s each on 4 vCPUs (AMD EPYC).", "r²SCAN+U single point, 9 runs (10 atoms): from 8 s (4×4×4 k-mesh, spin-polarised, light settings) to 18 s (245 k-points, spin-polarised, light settings) on 4 vCPUs (AMD EPYC), summing to 1.7 min.", "r²SCAN+U single point, 13 runs (spin-polarised): from 7 s (10 atoms, 392 k-points, light settings) to 25 s (20 atoms, 400 k-points) on 16 vCPUs (AMD EPYC), summing to 3.5 min.", "r²SCAN+U relaxation, 3 runs (spin-polarised): from 9 s (10 atoms, 7×7×7 k-mesh, 3 steps) to 14 s (20 atoms, 98 k-points, 6 steps) on 16 vCPUs (AMD EPYC), summing to 36 s.", "r²SCAN+U single point with band energies, 6 runs (10 atoms, 800 k-points, spin-polarised): from 13 s (bands at 45 k-points) to 32 s (bands at 671 k-points) on 16 vCPUs (AMD EPYC), summing to 2.3 min.", "Together these used 2.1 vCPU-hours."]}}